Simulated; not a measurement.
{"material": "amorphous SiO₂/largely crystalline HfO₂ with an oxide layer of 50% Dy and 50% V", "family": "dipole layers between amorphous silica and largely crystalline hafnia", "design": {"dopant": "Dy", "codopant": "V", "share": 50}, "added_cations_1e14_per_cm2": {"Dy": 3.63, "V": 3.63}, "method": "Learned potentials made this structure. NEP89 quenched the two films, and PET-MAD relaxed them, and then, with every mass set to 25 u, melted the middle of the stack at 5000 K, held it at 3200 K for 4.5 ps, cooled it to 1400 K in 9 ps and then to 100 K, and relaxed it. r²SCAN in our DFT code at 500 eV (PAW, Γ point, dipole correction) then relaxed it for up to 12 steps, towards 0.12 eV/Å. Atoms tagged 0 stayed where the potentials put them, and those tagged 2 moved as one body. The undoped stacks' and crystalline oxides' values were calculated beforehand in our DFT code, with the same PAW files. A threshold shift is the vacuum step of a blank, which is the same stack with a layer of HfO₂, less this stack's. The learned potential is poor for open 4f shells, so it melted Y in place of Dy, and only the DFT relaxation tells the two apart. There Dy is trivalent, with its 4f electrons held in the core, so their levels are left out of the gap.", "check_against_measurements": "This method missed its check: for six elements, differences between mean shifts were 0.32 V off, where 0.25 was allowed and predicting no change gives 0.44. That supports a large change's direction, and not its size. The other quantities are unchecked. Measured with Dy alone, in other stacks: about −0.25 V from a 1 nm cap, of which an unknown share reached the interface (Van Elshocht et al., Journal of Vacuum Science and Technology B 27, 209, 2009). No measured shift was compared for V.", "limits": "There is no silicon channel, gate metal or fixed charge, and the layer was put at the interface by hand. The potentials have no explicit long-range electrostatics. PET-MAD's energies favour large dipoles more than r²SCAN's do, so it probably exaggerates differences between layers. The slab's free faces can set its gap. The melt's height is fixed by an assumed volume for each oxide, which the added thickness mostly repeats.", "note": "This is one small glass. Its step scatters from glass to glass by 0.6 to 1.2 V, depending on the layer, so only the mean of many is a prediction. A state's shares are as our DFT code divides it among the atoms, and another division would give other shares.", "caution": "Some of these results are doubtful; see the notes after them.", "zero_of_the_shifts": "The blank only adds HfO₂ to HfO₂, which should shift nothing, yet its vacuum step lies 0.26 ± 0.05 V from that of the stack with no layer, for an unknown cause. So the zero of these shifts is unsure by about that much, and those from the blank were mostly more negative than the measured ones.", "threshold_shift_of_all_cells_V": {"mean": -0.297, "standard_error": 0.083, "cells": 126, "mean_from_the_stack_with_no_layer": -0.037}, "r2SCAN": {"vacuum_step_hafnia_less_silica_eV": -1.003, "slab_gap_eV": 1.81, "highest_filled_state_shares": {"O": 0.95, "Si": 0.0, "Hf": 0.05, "V": 0.0, "Dy": 0.0}, "lowest_empty_state_shares": {"O": 0.25, "Si": 0.0, "Hf": 0.03, "V": 0.72, "Dy": 0.0}, "threshold_shift_V": -0.827, "largest_force_left_eV_per_angstrom": 0.66, "dopants": {"Dy": {"effective_coordination_number": 4.98, "oxygen_bond_angstrom": 2.246, "share_of_its_oxygens_on_Si": 0.58, "share_of_its_oxygens_on_Hf": 0.53}, "V": {"effective_coordination_number": 3.98, "oxygen_bond_angstrom": 1.735, "share_of_its_oxygens_on_Si": 0.06, "share_of_its_oxygens_on_Hf": 0.75}}, "Si_O_Si_bridges": 41, "oxygens_on_one_Si": 14, "O_O_bonds": 0}, "structure_from_the_learned_potentials": {"cell_angstrom": [10.5, 10.5, 30.0], "elements": "O O Si O O Si O O O O Si Si O Si O O Si Si Si O Si O O O Si Si O O O O Si Si O O O O Si O O O O O Si O Si Si O Si O O O O Si O O O O O O O O Si O Si Si Si O O Si O O O O O Hf O O O O O O Hf Hf Hf Hf O Hf Hf O O O O O O O Hf O Hf O O O O O O Hf O Hf Hf O O Hf O Hf O O O O O Hf Hf Hf O O Hf O O O Hf O O O Hf Hf O O Hf O O O O Hf Hf O O O V O Dy O O Dy Dy O V O O O Dy O O V V O O O O O O", "tags": "100111001101111001110010100101000110100000010100001100010110011111110101211221212111122111112222212112211222112221221111111122221112212212112222111111111111111111111111", "positions_angstrom": [[0.142, 3.357, 11.603], [4.109, 6.675, 7.601], [1.584, 4.051, 8.125], [9.166, 9.223, 12.458], [6.789, 5.79, 11.478], [1.555, 4.039, 11.278], [2.352, 7.379, 5.848], [8.678, 5.124, 7.742], [9.257, 1.082, 11.232], [8.753, 3.344, 9.816], [1.629, 8.667, 6.569], [9.193, 2.727, 11.248], [0.387, 7.776, 14.02], [1.392, 9.548, 9.391], [6.769, 0.398, 15.104], [1.655, 8.47, 8.195], [7.398, 9.168, 8.658], [1.981, 7.942, 14.435], [9.239, 9.96, 11.016], [2.416, 6.972, 15.688], [3.836, 0.393, 6.426], [2.869, 3.189, 7.657], [2.85, 7.558, 13.094], [0.127, 3.354, 7.96], [3.15, 6.18, 12.317], [7.943, 5.652, 6.378], [7.91, 9.407, 5.558], [0.055, 9.356, 10.264], [6.96, 10.434, 7.737], [2.863, 9.684, 10.136], [5.672, 6.67, 8.021], [6.789, 10.482, 6.117], [5.194, 10.15, 5.876], [1.481, 0.632, 8.88], [9.047, 10.194, 18.536], [5.534, 3.272, 6.783], [9.504, 8.647, 13.959], [0.074, 8.82, 6.081], [6.182, 8.06, 8.717], [6.534, 6.389, 6.69], [7.602, 4.289, 5.505], [2.514, 9.981, 6.174], [3.943, 3.288, 6.427], [3.719, 1.737, 10.255], [9.007, 8.393, 6.283], [5.602, 10.172, 15.961], [3.984, 0.674, 8.032], [2.973, 6.073, 6.595], [8.116, 2.613, 7.408], [3.692, 1.853, 5.672], [2.695, 3.164, 12.036], [1.799, 4.242, 9.714], [9.042, 3.619, 8.256], [3.614, 4.779, 5.773], [7.008, 1.477, 5.472], [4.194, 6.222, 11.077], [8.846, 6.849, 5.731], [1.692, 5.525, 11.946], [7.613, 5.647, 18.881], [8.65, 8.45, 7.882], [5.913, 5.393, 8.989], [3.082, 0.637, 9.347], [1.394, 1.953, 14.538], [4.905, 5.035, 14.554], [4.158, 2.6, 11.527], [5.531, 5.315, 10.613], [4.016, 4.802, 18.609], [8.145, 3.201, 12.38], [7.038, 2.917, 6.242], [7.913, 9.613, 10.129], [1.665, 5.462, 7.346], [4.935, 1.737, 12.604], [0.448, 6.096, 24.521], [6.598, 0.62, 20.04], [3.146, 4.277, 20.41], [8.088, 7.837, 22.513], [5.368, 0.842, 22.708], [9.329, 2.605, 20.927], [8.132, 2.585, 24.467], [6.431, 3.771, 20.0], [0.443, 2.596, 24.526], [0.936, 0.354, 15.509], [8.139, 7.538, 19.461], [8.305, 4.288, 20.344], [2.942, 7.8, 20.35], [0.441, 9.598, 24.528], [6.84, 4.336, 24.094], [5.966, 4.511, 18.243], [6.448, 8.287, 19.974], [1.584, 9.372, 20.159], [8.619, 2.462, 18.562], [3.975, 9.645, 20.825], [8.088, 4.334, 22.509], [8.132, 9.582, 24.473], [5.367, 4.341, 22.704], [1.59, 7.847, 24.099], [0.118, 0.844, 22.71], [2.486, 0.955, 20.389], [2.838, 7.853, 22.512], [3.913, 2.514, 20.893], [5.485, 2.706, 17.324], [8.088, 0.833, 22.514], [5.367, 7.845, 22.706], [6.125, 10.422, 17.492], [0.14, 2.696, 18.398], [0.116, 7.846, 22.712], [4.252, 2.592, 22.994], [6.839, 7.837, 24.097], [7.936, 7.982, 17.519], [5.473, 8.622, 15.694], [1.588, 0.846, 24.102], [8.137, 6.081, 24.468], [9.503, 2.591, 22.996], [0.563, 0.922, 19.506], [5.691, 2.59, 24.521], [2.884, 9.598, 24.472], [3.711, 0.79, 18.728], [1.766, 2.99, 19.697], [5.402, 9.761, 19.32], [6.971, 7.266, 15.999], [8.487, 0.804, 20.344], [9.696, 9.977, 14.933], [6.004, 3.903, 14.184], [3.578, 6.511, 17.299], [2.839, 4.344, 22.508], [2.889, 6.096, 24.463], [2.886, 2.6, 24.47], [9.505, 6.09, 22.995], [9.206, 6.139, 20.801], [10.411, 1.41, 16.893], [10.244, 7.74, 19.07], [9.501, 9.593, 22.999], [6.837, 0.836, 24.099], [3.946, 8.111, 18.579], [5.695, 6.09, 24.518], [4.256, 6.093, 22.99], [4.0, 6.133, 20.882], [0.117, 4.341, 22.71], [1.387, 6.096, 20.948], [1.926, 6.432, 18.614], [1.593, 4.344, 24.097], [4.251, 9.594, 22.997], [5.69, 9.59, 24.525], [2.838, 0.85, 22.515], [0.236, 4.01, 16.626], [0.203, 9.623, 18.935], [8.291, 7.634, 14.369], [7.672, 5.401, 13.301], [3.683, 5.102, 13.454], [9.309, 9.576, 20.871], [1.905, 3.889, 15.008], [8.229, 0.94, 16.844], [5.105, 3.79, 10.953], [9.251, 4.155, 15.652], [10.226, 4.656, 19.116], [2.181, 9.48, 14.819], [5.609, 6.288, 17.212], [6.761, 2.008, 13.601], [5.877, 6.317, 14.418], [9.899, 4.655, 14.204], [0.431, 6.162, 19.582], [4.073, 1.723, 17.255], [8.39, 2.68, 15.387], [2.696, 2.564, 16.904], [8.023, 5.308, 16.003], [3.962, 4.784, 15.861], [4.222, 0.598, 15.904], [0.982, 9.623, 17.489]]}, "structure_after_r2SCAN": {"cell_angstrom": [10.5, 10.5, 30.0], "elements": "O O Si O O Si O O O O Si Si O Si O O Si Si Si O Si O O O Si Si O O O O Si Si O O O O Si O O O O O Si O Si Si O Si O O O O Si O O O O O O O O Si O Si Si Si O O Si O O O O O Hf O O O O O O Hf Hf Hf Hf O Hf Hf O O O O O O O Hf O Hf O O O O O O Hf O Hf Hf O O Hf O Hf O O O O O Hf Hf Hf O O Hf O O O Hf O O O Hf Hf O O Hf O O O O Hf Hf O O O V O Dy O O Dy Dy O V O O O Dy O O V V O O O O O O", "tags": "100111001101111001110010100101000110100000010100001100010110011111110101211221212111122111112222212112211222112221221111111122221112212212112222111111111111111111111111", "positions_angstrom": [[0.267, 3.258, 11.58], [4.109, 6.675, 7.601], [1.584, 4.051, 8.125], [9.27, 9.354, 12.49], [6.813, 5.897, 11.402], [1.654, 3.994, 11.269], [2.352, 7.379, 5.848], [8.678, 5.124, 7.742], [9.223, 1.125, 11.212], [8.794, 3.391, 9.823], [1.629, 8.667, 6.569], [9.266, 2.767, 11.239], [0.542, 7.905, 13.956], [1.443, 9.55, 9.412], [7.025, 0.572, 15.084], [1.655, 8.47, 8.195], [7.398, 9.168, 8.658], [2.144, 8.012, 14.35], [9.261, 10.002, 11.005], [2.56, 7.005, 15.575], [3.836, 0.393, 6.426], [2.869, 3.189, 7.657], [2.96, 7.56, 12.994], [0.127, 3.354, 7.96], [3.222, 6.132, 12.315], [7.943, 5.652, 6.378], [7.91, 9.407, 5.558], [0.082, 9.394, 10.258], [6.96, 10.434, 7.737], [2.933, 9.571, 10.124], [5.672, 6.67, 8.021], [6.789, 10.482, 6.117], [5.194, 10.15, 5.876], [1.589, 0.662, 9.018], [9.437, 10.17, 18.538], [5.534, 3.272, 6.783], [9.685, 8.808, 13.986], [0.074, 8.82, 6.081], [6.182, 8.06, 8.717], [6.534, 6.389, 6.69], [7.602, 4.289, 5.505], [2.514, 9.981, 6.174], [3.943, 3.288, 6.427], [4.028, 1.502, 10.365], [9.007, 8.393, 6.283], [5.824, 10.451, 15.975], [3.984, 0.674, 8.032], [2.973, 6.073, 6.595], [8.116, 2.613, 7.408], [3.692, 1.853, 5.672], [2.848, 3.129, 11.898], [1.809, 4.282, 9.708], [9.042, 3.619, 8.256], [3.614, 4.779, 5.773], [7.008, 1.477, 5.472], [4.186, 6.103, 11.024], [8.846, 6.849, 5.731], [1.76, 5.436, 12.049], [7.77, 6.18, 19.136], [8.65, 8.45, 7.882], [5.913, 5.393, 8.989], [3.207, 0.555, 9.418], [1.744, 2.138, 14.49], [5.11, 5.194, 14.541], [4.328, 2.548, 11.545], [5.577, 5.278, 10.6], [4.386, 5.108, 18.66], [8.283, 3.344, 12.369], [7.038, 2.917, 6.242], [7.939, 9.593, 10.133], [1.665, 5.462, 7.346], [5.04, 1.848, 12.774], [0.806, 6.436, 24.534], [6.983, 1.015, 20.09], [3.379, 4.67, 20.376], [8.446, 8.177, 22.525], [5.726, 1.182, 22.72], [9.645, 2.945, 20.917], [8.491, 2.926, 24.48], [6.973, 3.914, 19.811], [0.801, 2.936, 24.539], [1.304, 0.519, 15.428], [8.542, 8.039, 19.494], [8.65, 4.71, 20.425], [3.351, 8.124, 20.435], [0.799, 9.939, 24.54], [7.199, 4.677, 24.107], [6.394, 4.908, 18.21], [6.774, 8.718, 19.887], [1.869, 9.549, 20.187], [9.04, 2.287, 18.49], [4.324, 9.974, 20.839], [8.447, 4.675, 22.522], [8.491, 9.922, 24.485], [5.726, 4.682, 22.717], [1.948, 8.187, 24.111], [0.476, 1.184, 22.723], [2.814, 1.392, 20.436], [3.196, 8.193, 22.524], [4.207, 2.881, 20.891], [5.668, 3.016, 17.367], [8.446, 1.174, 22.527], [5.726, 8.185, 22.719], [6.399, 10.709, 17.491], [0.436, 2.893, 18.334], [0.474, 8.187, 22.724], [4.611, 2.933, 23.006], [7.197, 8.178, 24.11], [8.19, 8.231, 17.462], [5.657, 8.901, 15.695], [1.946, 1.187, 24.114], [8.496, 6.421, 24.48], [9.862, 2.931, 23.008], [0.901, 1.137, 19.459], [6.05, 2.93, 24.534], [3.242, 9.938, 24.484], [4.013, 1.105, 18.788], [1.996, 3.265, 19.773], [5.774, 10.256, 19.387], [7.124, 7.557, 16.019], [8.902, 1.132, 20.312], [9.978, 10.13, 14.957], [6.241, 4.104, 14.152], [3.73, 6.615, 17.266], [3.197, 4.685, 22.521], [3.247, 6.437, 24.475], [3.244, 2.94, 24.483], [9.864, 6.431, 23.008], [9.697, 6.501, 20.784], [10.809, 1.536, 16.818], [10.704, 7.847, 18.797], [9.86, 9.934, 23.011], [7.195, 1.177, 24.111], [3.898, 8.157, 18.535], [6.053, 6.431, 24.531], [4.614, 6.434, 23.002], [4.4, 6.444, 20.914], [0.476, 4.682, 22.723], [1.901, 6.408, 20.523], [1.922, 5.845, 18.068], [1.951, 4.684, 24.109], [4.609, 9.934, 23.01], [6.049, 9.93, 24.538], [3.197, 1.191, 22.528], [0.318, 4.133, 16.548], [0.682, 9.88, 18.89], [8.453, 7.815, 14.407], [7.749, 5.624, 13.193], [3.843, 5.136, 13.481], [9.616, 9.836, 20.88], [2.152, 4.058, 15.201], [8.681, 0.827, 16.756], [5.281, 3.723, 10.941], [9.243, 4.29, 15.765], [10.229, 4.79, 18.999], [2.428, 9.546, 14.701], [5.771, 6.613, 17.201], [6.927, 2.165, 13.603], [6.051, 6.502, 14.413], [9.659, 4.95, 14.315], [0.729, 6.277, 19.256], [4.309, 2.051, 17.298], [8.561, 2.775, 15.456], [2.881, 2.874, 17.01], [7.968, 5.291, 16.454], [4.236, 4.932, 15.881], [4.448, 0.889, 15.959], [1.493, 9.879, 17.467]]}, "notes_on_the_results": {"known_limit": "Where our DFT code holds a lanthanide's 4f shell in the core, it uses pslibrary's PAW files with an added f projector. That projector was set by agreement with VASP, so a repeat in VASP isn't wholly independent. "}, "run_times": ["melt and quench of 2 cells with the learned potential PET-MAD, 64 runs (168 atoms): 2,543 to 5,725 s each on 4 vCPUs (AMD EPYC, Intel Xeon).", "r²SCAN relaxation in our DFT code, 128 runs (168 atoms): 115 to 1,198 s each on 16 vCPUs (AMD EPYC, Intel Xeon).", "HSE06 single point in our DFT code, 4 runs (168 atoms): 693 to 1,513 s each on 16 vCPUs (AMD EPYC, Intel Xeon)."]}